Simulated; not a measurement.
{"formula": "Ca2Pd3Cu", "space_group": "R-3m", "property": "plasma frequency and Fermi velocity", "method": {"name": "r²SCAN", "program": "The DFT code and BoltzTraP2 26.3.1", "known_error": "In our tests on 28 metals, its plasma frequencies missed the measured ones by 13% in the median and were mostly too high, most of all in the magnets Fe and FeSn, at 1.7 and 2.6 times the measured."}, "notes": ["BoltzTraP2 interpolated the bands from 580 irreducible k-points. The sums over the Fermi surface are at 300 K, without spin–orbit coupling. The plasma frequency is Drude's, unscreened. All electrons are taken to have one mean free path λ, which isn't calculated. Correlations that make electrons heavier are left out."], "values": {"plasma_frequency_eV": 4.3, "rms_fermi_velocity_1e5_m_per_s": 6.02, "resistivity_times_mean_free_path_1e-16_ohm_m2": 16.9, "lowest_plasma_frequency_eV": 4.15, "highest_plasma_frequency_eV": 4.57, "resistivity_times_mean_free_path_along_best_axis_1e-16_ohm_m2": 15.3, "resistivity_times_mean_free_path_along_worst_axis_1e-16_ohm_m2": 17.8}, "structure": {"cell": {"a": 5.506, "c": 12.482}, "sites": [["Ca", "6c", 0, 0, 0.3728], ["Pd", "9d", 0.5, 0, 0.5], ["Cu", "3a", 0, 0, 0]], "relaxed_in": "r²SCAN", "starting_structure": "a calculated one from the Alexandria database"}, "ground_state": {"method": "r²SCAN", "program": "dft", "energy_above_hull_meV_per_atom": 0, "magnetic_order": "none"}, "notes_on_the_results": {"notes": ["The plasma frequency is 4.15 eV in the ab plane and 4.57 along c, with a root mean square of 4.30. On their own k-mesh, these sums have 0.36 states per eV and atom at the Fermi level.", "The resistivity times λ is 17.8 × 10⁻¹⁶ Ω m² in the ab plane and 15.3 along c, with a harmonic mean of 16.9."]}, "run_times": {"this_property": ["r²SCAN single point with band energies, 2 runs (6 atoms, 484 k-points): 11 s (bands at 85 k-points) and 27 s (bands at 231 k-points) on 4 vCPUs (AMD EPYC).", "r²SCAN single point with band energies, 3 runs (6 atoms, 484 k-points): from 9 s (bands at 320 k-points) to 17 s (bands at 580 k-points) on 16 vCPUs (AMD EPYC), summing to 37 s.", "BoltzTraP2, band interpolation and Boltzmann transport, 3 runs (6 atoms, 4 bands): from 7 s (231 irreducible k-points) to 10 s (580 irreducible k-points) on 4 vCPUs (Intel Xeon), summing to 25 s.", "Together these used 14 vCPU-minutes."]}}